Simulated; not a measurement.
{"formula": "YCuS2", "space_group": "Pnma", "property": "spin–orbit splittings at the band edges", "method": {"name": "r²SCAN with spin–orbit coupling", "program": "dft", "known_error": "In our tests on 11 semiconductors with no atom heavier than tellurium, r²SCAN's split-off energies were typically 5% under the measured ones (in Carrier and Wei, arXiv:cond-mat/0403409), while its gaps are usually too narrow, and its spin splittings have had only one test against measurement (Sakano et al., arXiv:1205.3005)."}, "notes": ["The bands, and so the gap, were made self-consistent with spin–orbit coupling, with no atom moved.", "The crystal has an inversion, which with time reversal keeps every level twofold, so no band's spins are split.", "Coordinates of k are in the reciprocal axes of the conventional cell.", "The remaining notes are on the crystal's structure and ground state.", "r²SCAN puts Cu's and Ag's filled d levels too high, so such a compound's gap is typically 0.6 to 1.1 eV too narrow, and can close."], "structure": {"cell": {"a": 13.449, "b": 3.947, "c": 6.245}, "sites": [["Y", "4c", 0.1344, 0.25, 0.0023], ["Cu", "4c", 0.4564, 0.25, 0.1214], ["S", "4c", 0.2978, 0.25, 0.2562], ["S", "4c", 0.4612, 0.25, 0.7461]], "relaxed_in": "r²SCAN", "starting_structure": "a measured one from the Crystallography Open Database"}, "values": {"r²SCAN_gap_without_the_coupling_eV": 1.9, "r²SCAN_gap_with_the_coupling_eV": 1.9, "valence_top_at": "Γ", "conduction_bottom_at": "near k = (0, 0, 0.31)", "valence_spin_splitting_meV": 0, "valence_spin_splitting_coefficient_α_eV_Å": 0, "conduction_spin_splitting_meV": 0, "conduction_spin_splitting_coefficient_α_eV_Å": 0}, "ground_state": {"method": "r²SCAN", "program": "dft", "energy_above_hull_meV_per_atom": 0, "magnetic_order": "none"}, "notes_on_the_results": {"notes": ["Without the coupling, neither edge is a threefold level that lies clear of the other bands, so no split-off energy is given."]}, "run_times": {"this_property": ["r²SCAN+SOC single point with band energies (16 atoms, 30 k-points, with a search for the band edges): 10 min on 16 vCPUs (AMD EPYC)."]}}